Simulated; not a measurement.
{"material": "amorphous Sc₀.₈Sm₀.₂O₀.₉₁N₀.₃₉ on 4H-SiC", "family": "amorphous insulators on GaN and silicon carbide", "design": {"channel": "4H-SiC", "host": "Sc", "guest": "Sm", "share": 0.2, "nitrogen": 0.3}, "what": "one periodic stack of amorphous Sc₀.₈Sm₀.₂O₀.₉₁N₀.₃₉ and 4H-SiC(0001), with two interfaces", "formula": "Sc36Sm9C120H24N21O48Si120", "method": "Quenched from the melt with the learned potential PET-MAD, and partly relaxed in r²SCAN (our DFT code) with the channel's inner planes held. The barriers use this stack's line-up, HSE06 edges for the channel, and dielectric-dependent PBE0 edges for the vibrating glass. The channel is two mirrored halves, whose backs are capped with hydrogen and face each other across a gap.", "check_against_measurements": {"summary": "Barriers for holes were compared with 18 photoemission values from three groups, mostly of simple oxides on GaN. A change of insulator within one group's values was 0.63 eV off, against 1.03 eV for predicting no change, but among the metal oxides alone it was hardly better than predicting no change. Barriers for electrons failed the same check (1.6 eV off, no better than no change), and oxynitrides, the interface's own dipole and the other properties are unchecked.", "properties": {"barrier for holes": {"bar": "missed, with an error in a change of 0.63 eV, where 0.5 was allowed and predicting no change gives 1.03", "least_change_taken_as_resolved": "0.65 eV"}}, "failed": {"barrier for electrons": "an error in a change of 1.63 eV, against a bar of 0.50 and 1.60 for predicting no change"}}, "known_limit": "Against 12 measured cases on GaN and SiC, ten of this method's conduction edges were within about 0.8 eV, as often high as low. MgO's was about 3 eV too low, and that of an oxide of Al and Ti 1.5 eV too high. So a change in the barrier for electrons between insulators was no better than predicting none. Where our DFT code holds a lanthanide's 4f shell in the core, it uses pslibrary's PAW files with an added f projector. That projector was set by agreement with VASP, so a repeat in VASP isn't wholly independent.", "caveats": ["The learned potential treated Sm as Y. DFT has Sm with its 4f shell in the core, so the edges leave out any 4f levels.", "By our own rule, a cell is partly crystallised if its cations' strongest Bragg peak is over half a perfect crystal's. Glassy ones have 0.15 to 0.4 of it, and some lie between.", "The hybrid's gaps of these glasses can miss those of real films by about 2 eV either way. Silica's is 9.9 eV against a measured 8.9 (Afanas'ev and Stesmans, 2000), and MgO's barriers on GaN are 2.3 eV for holes and 0.1 for electrons, against a measured 1.2 and 2.8 (Supardan and colleagues, 2019)."], "quench_ps": 13.8, "partly_crystallised": false, "strongest_bragg_peak_of_the_cations": 0.26, "barriers_ev": {"electrons": 0.53, "holes": 0.145}, "r2scan_gap_at_one_k_point_ev": 1.235, "largest_force_left_ev_angstrom": 0.093, "structure_from_learned_potential": {"lattice_angstrom": [[9.228, 5.328, 0.0], [-9.228, 5.328, 0.0], [0.0, 0.0, 46.15]], "sites_fractional": [["Si", 0.9965, 0.4994, 0.5864], ["Si", 0.1629, 0.8343, 0.5944], ["Si", 0.9966, 0.0026, 0.593], ["Si", 0.1655, 0.3335, 0.5945], ["Si", 0.3301, 0.6654, 0.5942], ["Si", 0.3308, 0.1666, 0.5938], ["Si", 0.4969, 0.498, 0.5952], ["Si", 0.664, 0.835, 0.5937], ["Si", 0.4958, 0.998, 0.5943], ["Si", 0.663, 0.332, 0.5964], ["Si", 0.828, 0.6686, 0.5953], ["Si", 0.8274, 0.1671, 0.597], ["C", 0.1644, 0.6676, 0.5806], ["C", 0.3296, 0.998, 0.5803], ["C", 0.1641, 0.1679, 0.5799], ["C", 0.3305, 0.4997, 0.5807], ["C", 0.4952, 0.8319, 0.5802], ["C", 0.4992, 0.3336, 0.5805], ["C", 0.6633, 0.6661, 0.5803], ["C", 0.8307, 0.0032, 0.5804], ["C", 0.6633, 0.1664, 0.5812], ["C", 0.8297, 0.501, 0.5813], ["C", 0.9964, 0.8333, 0.5809], ["C", 0.9971, 0.332, 0.581], ["Si", 0.1672, 0.6676, 0.5386], ["Si", 0.333, 0.0, 0.5395], ["Si", 0.1666, 0.1671, 0.5392], ["Si", 0.3335, 0.4999, 0.5396], ["Si", 0.4994, 0.8331, 0.5394], ["Si", 0.5, 0.3332, 0.5398], ["Si", 0.6661, 0.6666, 0.5396], ["Si", 0.8325, 0.0008, 0.5396], ["Si", 0.6655, 0.1661, 0.5401], ["Si", 0.8316, 0.5, 0.539], ["Si", 0.9992, 0.8337, 0.5396], ["Si", 0.9993, 0.3319, 0.5389], ["C", 0.1667, 0.5, 0.5257], ["C", 0.3333, 0.8333, 0.5257], ["C", 0.1667, 1.0, 0.5257], ["C", 0.3333, 0.3333, 0.5257], ["C", 0.5, 0.6667, 0.5257], ["C", 0.5, 0.1667, 0.5257], ["C", 0.6667, 0.5, 0.5257], ["C", 0.8333, 0.8333, 0.5257], ["C", 0.6667, 1.0, 0.5257], ["C", 0.8333, 0.3333, 0.5257], ["C", 0.0, 0.6667, 0.5257], ["C", 0.0, 0.1667, 0.5257], ["Si", 0.1667, 0.5, 0.4847], ["Si", 0.3333, 0.8333, 0.4847], ["Si", 0.1667, 1.0, 0.4847], ["Si", 0.3333, 0.3333, 0.4847], ["Si", 0.5, 0.6667, 0.4847], ["Si", 0.5, 0.1667, 0.4847], ["Si", 0.6667, 0.5, 0.4847], ["Si", 0.8333, 0.8333, 0.4847], ["Si", 0.6667, 1.0, 0.4847], ["Si", 0.8333, 0.3333, 0.4847], ["Si", 0.0, 0.6667, 0.4847], ["Si", 0.0, 0.1667, 0.4847], ["C", 0.1667, 0.6667, 0.471], ["C", 0.3333, 0.0, 0.471], ["C", 0.1667, 0.1667, 0.471], ["C", 0.3333, 0.5, 0.471], ["C", 0.5, 0.8333, 0.471], ["C", 0.5, 0.3333, 0.471], ["C", 0.6667, 0.6667, 0.471], ["C", 0.8333, 0.0, 0.471], ["C", 0.6667, 0.1667, 0.471], ["C", 0.8333, 0.5, 0.471], ["C", 0.0, 0.8333, 0.471], ["C", 0.0, 0.3333, 0.471], ["Si", 0.1667, 0.6667, 0.4301], ["Si", 0.3333, 0.0, 0.4301], ["Si", 0.1667, 0.1667, 0.4301], ["Si", 0.3333, 0.5, 0.4301], ["Si", 0.5, 0.8333, 0.4301], ["Si", 0.5, 0.3333, 0.4301], ["Si", 0.6667, 0.6667, 0.4301], ["Si", 0.8333, 0.0, 0.4301], ["Si", 0.6667, 0.1667, 0.4301], ["Si", 0.8333, 0.5, 0.4301], ["Si", 0.0, 0.8333, 0.4301], ["Si", 0.0, 0.3333, 0.4301], ["C", 1.0, 0.5, 0.4166], ["C", 0.1667, 0.8333, 0.4166], ["C", 0.0, 0.0, 0.4166], ["C", 0.1667, 0.3333, 0.4166], ["C", 0.3333, 0.6667, 0.4166], ["C", 0.3333, 0.1667, 0.4166], ["C", 0.5, 0.5, 0.4166], ["C", 0.6667, 0.8333, 0.4166], ["C", 0.5, 1.0, 0.4166], ["C", 0.6667, 0.3333, 0.4166], ["C", 0.8333, 0.6667, 0.4166], ["C", 0.8333, 0.1667, 0.4166], ["Si", 1.0, 0.5, 0.3756], ["Si", 0.1667, 0.8333, 0.3756], ["Si", 0.0, 0.0, 0.3756], ["Si", 0.1667, 0.3333, 0.3756], ["Si", 0.3333, 0.6667, 0.3756], ["Si", 0.3333, 0.1667, 0.3756], ["Si", 0.5, 0.5, 0.3756], ["Si", 0.6667, 0.8333, 0.3756], ["Si", 0.5, 1.0, 0.3756], ["Si", 0.6667, 0.3333, 0.3756], ["Si", 0.8333, 0.6667, 0.3756], ["Si", 0.8333, 0.1667, 0.3756], ["C", 0.1667, 0.6667, 0.3619], ["C", 0.3333, 0.0, 0.3619], ["C", 0.1667, 0.1667, 0.3619], ["C", 0.3333, 0.5, 0.3619], ["C", 0.5, 0.8333, 0.3619], ["C", 0.5, 0.3333, 0.3619], ["C", 0.6667, 0.6667, 0.3619], ["C", 0.8333, 0.0, 0.3619], ["C", 0.6667, 0.1667, 0.3619], ["C", 0.8333, 0.5, 0.3619], ["C", 0.0, 0.8333, 0.3619], ["C", 0.0, 0.3333, 0.3619], ["H", 0.1667, 0.6667, 0.3387], ["H", 0.3333, 0.0, 0.3387], ["H", 0.1667, 0.1667, 0.3387], ["H", 0.3333, 0.5, 0.3387], ["H", 0.5, 0.8333, 0.3387], ["H", 0.5, 0.3333, 0.3387], ["H", 0.6667, 0.6667, 0.3387], ["H", 0.8333, 0.0, 0.3387], ["H", 0.6667, 0.1667, 0.3387], ["H", 0.8333, 0.5, 0.3387], ["H", 0.0, 0.8333, 0.3387], ["H", 0.0, 0.3333, 0.3387], ["Si", 0.0048, 0.501, 0.9985], ["Si", 0.1681, 0.8358, 0.9992], ["Si", 0.0009, 0.9992, 0.0069], ["Si", 0.169, 0.3365, 0.9956], ["Si", 0.3338, 0.6711, 0.0004], ["Si", 0.3369, 0.1613, 0.0001], ["Si", 0.4982, 0.5009, 0.9972], ["Si", 0.6668, 0.8296, 0.9984], ["Si", 0.4978, 0.9977, 0.002], ["Si", 0.6684, 0.3336, 0.0075], ["Si", 0.8314, 0.6654, 0.9991], ["Si", 0.8364, 0.1701, 0.9973], ["C", 0.1665, 0.6686, 0.0139], ["C", 0.3335, 0.9988, 0.0151], ["C", 0.1701, 0.168, 0.0119], ["C", 0.3331, 0.5, 0.0125], ["C", 0.5044, 0.8342, 0.0141], ["C", 0.4999, 0.3341, 0.013], ["C", 0.6658, 0.6645, 0.0127], ["C", 0.8328, 0.0002, 0.0125], ["C", 0.6684, 0.1662, 0.0139], ["C", 0.8357, 0.5016, 0.0133], ["C", 0.9975, 0.8304, 0.0139], ["C", 0.0024, 0.3326, 0.0124], ["Si", 0.167, 0.6668, 0.0543], ["Si", 0.333, 0.9991, 0.0551], ["Si", 0.1675, 0.1678, 0.0545], ["Si", 0.3328, 0.5001, 0.0536], ["Si", 0.5004, 0.8326, 0.0546], ["Si", 0.4996, 0.3339, 0.0549], ["Si", 0.6657, 0.6663, 0.0539], ["Si", 0.8328, 0.0001, 0.0547], ["Si", 0.6675, 0.1665, 0.0553], ["Si", 0.8344, 0.5009, 0.055], ["Si", 0.9993, 0.8322, 0.0552], ["Si", 0.0015, 0.3338, 0.0535], ["C", 0.1667, 0.5, 0.0681], ["C", 0.3333, 0.8333, 0.0681], ["C", 0.1667, 1.0, 0.0681], ["C", 0.3333, 0.3333, 0.0681], ["C", 0.5, 0.6667, 0.0681], ["C", 0.5, 0.1667, 0.0681], ["C", 0.6667, 0.5, 0.0681], ["C", 0.8333, 0.8333, 0.0681], ["C", 0.6667, 1.0, 0.0681], ["C", 0.8333, 0.3333, 0.0681], ["C", 0.0, 0.6667, 0.0681], ["C", 0.0, 0.1667, 0.0681], ["Si", 0.1667, 0.5, 0.1091], ["Si", 0.3333, 0.8333, 0.1091], ["Si", 0.1667, 1.0, 0.1091], ["Si", 0.3333, 0.3333, 0.1091], ["Si", 0.5, 0.6667, 0.1091], ["Si", 0.5, 0.1667, 0.1091], ["Si", 0.6667, 0.5, 0.1091], ["Si", 0.8333, 0.8333, 0.1091], ["Si", 0.6667, 1.0, 0.1091], ["Si", 0.8333, 0.3333, 0.1091], ["Si", 0.0, 0.6667, 0.1091], ["Si", 0.0, 0.1667, 0.1091], ["C", 0.1667, 0.6667, 0.1228], ["C", 0.3333, 0.0, 0.1228], ["C", 0.1667, 0.1667, 0.1228], ["C", 0.3333, 0.5, 0.1228], ["C", 0.5, 0.8333, 0.1228], ["C", 0.5, 0.3333, 0.1228], ["C", 0.6667, 0.6667, 0.1228], ["C", 0.8333, 0.0, 0.1228], ["C", 0.6667, 0.1667, 0.1228], ["C", 0.8333, 0.5, 0.1228], ["C", 0.0, 0.8333, 0.1228], ["C", 0.0, 0.3333, 0.1228], ["Si", 0.1667, 0.6667, 0.1637], ["Si", 0.3333, 0.0, 0.1637], ["Si", 0.1667, 0.1667, 0.1637], ["Si", 0.3333, 0.5, 0.1637], ["Si", 0.5, 0.8333, 0.1637], ["Si", 0.5, 0.3333, 0.1637], ["Si", 0.6667, 0.6667, 0.1637], ["Si", 0.8333, 0.0, 0.1637], ["Si", 0.6667, 0.1667, 0.1637], ["Si", 0.8333, 0.5, 0.1637], ["Si", 0.0, 0.8333, 0.1637], ["Si", 0.0, 0.3333, 0.1637], ["C", 1.0, 0.5, 0.1772], ["C", 0.1667, 0.8333, 0.1772], ["C", 0.0, 0.0, 0.1772], ["C", 0.1667, 0.3333, 0.1772], ["C", 0.3333, 0.6667, 0.1772], ["C", 0.3333, 0.1667, 0.1772], ["C", 0.5, 0.5, 0.1772], ["C", 0.6667, 0.8333, 0.1772], ["C", 0.5, 1.0, 0.1772], ["C", 0.6667, 0.3333, 0.1772], ["C", 0.8333, 0.6667, 0.1772], ["C", 0.8333, 0.1667, 0.1772], ["Si", 1.0, 0.5, 0.2182], ["Si", 0.1667, 0.8333, 0.2182], ["Si", 0.0, 0.0, 0.2182], ["Si", 0.1667, 0.3333, 0.2182], ["Si", 0.3333, 0.6667, 0.2182], ["Si", 0.3333, 0.1667, 0.2182], ["Si", 0.5, 0.5, 0.2182], ["Si", 0.6667, 0.8333, 0.2182], ["Si", 0.5, 1.0, 0.2182], ["Si", 0.6667, 0.3333, 0.2182], ["Si", 0.8333, 0.6667, 0.2182], ["Si", 0.8333, 0.1667, 0.2182], ["C", 0.1667, 0.6667, 0.2319], ["C", 0.3333, 0.0, 0.2319], ["C", 0.1667, 0.1667, 0.2319], ["C", 0.3333, 0.5, 0.2319], ["C", 0.5, 0.8333, 0.2319], ["C", 0.5, 0.3333, 0.2319], ["C", 0.6667, 0.6667, 0.2319], ["C", 0.8333, 0.0, 0.2319], ["C", 0.6667, 0.1667, 0.2319], ["C", 0.8333, 0.5, 0.2319], ["C", 0.0, 0.8333, 0.2319], ["C", 0.0, 0.3333, 0.2319], ["H", 0.1667, 0.6667, 0.2551], ["H", 0.3333, 0.0, 0.2551], ["H", 0.1667, 0.1667, 0.2551], ["H", 0.3333, 0.5, 0.2551], ["H", 0.5, 0.8333, 0.2551], ["H", 0.5, 0.3333, 0.2551], ["H", 0.6667, 0.6667, 0.2551], ["H", 0.8333, 0.0, 0.2551], ["H", 0.6667, 0.1667, 0.2551], ["H", 0.8333, 0.5, 0.2551], ["H", 0.0, 0.8333, 0.2551], ["H", 0.0, 0.3333, 0.2551], ["Sc", 0.474, 0.4779, 0.7549], ["O", 0.8178, 0.6678, 0.6307], ["O", 0.2822, 0.339, 0.7749], ["O", 0.9949, 0.0014, 0.6291], ["O", 0.4374, 0.8939, 0.8007], ["Sc", 0.4079, 0.1448, 0.7149], ["Sc", 0.6072, 0.059, 0.829], ["O", 0.8337, 0.6628, 0.9637], ["O", 0.9158, 0.7028, 0.905], ["O", 0.2796, 0.0395, 0.7898], ["N", 0.5342, 0.0158, 0.9093], ["O", 0.7905, 0.833, 0.8019], ["Sc", 0.8374, 0.7072, 0.7772], ["O", 0.4032, 0.9692, 0.8544], ["O", 0.1504, 0.1549, 0.6789], ["Sm", 0.8132, 0.4975, 0.8783], ["Sc", 0.017, 0.0168, 0.713], ["O", 0.0388, 0.7399, 0.7877], ["O", 0.3918, 0.6206, 0.8532], ["O", 0.3733, 0.3424, 0.8431], ["O", 0.6167, 0.4777, 0.9045], ["O", 0.4832, 0.8056, 0.6809], ["Sm", 0.4241, 0.8131, 0.8845], ["Sm", 0.275, 0.7843, 0.6668], ["N", 0.8165, 0.9903, 0.6871], ["Sc", 0.829, 0.847, 0.6547], ["O", 0.4183, 0.6072, 0.7314], ["Sm", 0.124, 0.4932, 0.7249], ["O", 0.3405, 0.6882, 0.9655], ["N", 0.662, 0.8406, 0.6304], ["O", 0.9525, 0.8185, 0.7398], ["Sc", 0.3355, 0.2841, 0.9352], ["Sc", 0.816, 0.0201, 0.7791], ["Sc", 0.4977, 0.162, 0.6544], ["O", 0.1602, 0.8274, 0.63], ["Sc", 0.2994, 0.443, 0.8123], ["O", 0.4057, 0.9679, 0.7396], ["Sc", 0.4986, 0.674, 0.6498], ["N", 0.3165, 0.13, 0.9044], ["N", 0.7918, 0.4905, 0.693], ["Sc", 0.6732, 0.6374, 0.9345], ["N", 0.3236, 0.1602, 0.6304], ["Sc", 0.6008, 0.785, 0.712], ["N", 0.1638, 0.8531, 0.9635], ["N", 0.9655, 0.1076, 0.7472], ["Sc", 0.4963, 0.1441, 0.8821], ["O", 0.6718, 0.8289, 0.9628], ["O", 0.2081, 0.0649, 0.7332], ["Sc", 0.5966, 0.4012, 0.823], ["Sc", 0.663, 0.0079, 0.6586], ["Sc", 0.0907, 0.8129, 0.8802], ["N", 0.6716, 0.342, 0.6332], ["Sc", 0.607, 0.7283, 0.826], ["O", 0.6398, 0.8929, 0.7492], ["Sc", 0.1577, 0.9933, 0.6544], ["O", 0.9102, 0.4043, 0.7495], ["O", 0.765, 0.5026, 0.7947], ["N", 0.0004, 0.5028, 0.9623], ["O", 0.1127, 0.4371, 0.8193], ["N", 0.8229, 0.1636, 0.9608], ["Sc", 0.4841, 0.0898, 0.7731], ["O", 0.352, 0.1591, 0.9652], ["Sc", 0.6481, 0.994, 0.9424], ["Sc", 0.3489, 0.5506, 0.9404], ["Sc", 0.656, 0.493, 0.6584], ["O", 0.6949, 0.5894, 0.7425], ["Sc", 0.4287, 0.7468, 0.7684], ["O", 0.4958, 0.9996, 0.967], ["Sm", 0.1692, 0.8302, 0.7444], ["O", 0.041, 0.2075, 0.8656], ["O", 0.1611, 0.3291, 0.6301], ["N", 0.4951, 0.4975, 0.9599], ["Sc", 0.3219, 0.3162, 0.6544], ["O", 0.4709, 0.3118, 0.6816], ["N", 0.1785, 0.3397, 0.9582], ["O", 0.665, 0.6777, 0.6818], ["O", 0.154, 0.6893, 0.7064], ["O", 0.9886, 0.8515, 0.6813], ["N", 0.6462, 0.2787, 0.849], ["Sm", 0.2237, 0.8622, 0.8191], ["O", 0.2062, 0.6431, 0.7659], ["Sc", 0.7262, 0.4105, 0.7359], ["N", 0.8316, 0.1786, 0.6338], ["Sc", 0.8225, 0.3421, 0.6666], ["O", 0.3223, 0.6658, 0.63], ["Sc", 0.4804, 0.5173, 0.8782], ["O", 0.9491, 0.4162, 0.8998], ["N", 0.4816, 0.6076, 0.7918], ["Sc", 0.0287, 0.6796, 0.9403], ["Sm", 0.1125, 0.4627, 0.8655], ["O", 0.6513, 0.5836, 0.8471], ["N", 0.4877, 0.4945, 0.6323], ["O", 0.0912, 0.9766, 0.8549], ["O", 0.6987, 0.1277, 0.7903], ["Sc", 0.3368, 0.9808, 0.9366], ["Sc", 0.8404, 0.6851, 0.7061], ["O", 0.2254, 0.7846, 0.9088], ["Sc", 0.9328, 0.0258, 0.8422], ["N", 0.0534, 0.6484, 0.8525], ["Sc", 0.2197, 0.192, 0.8716], ["O", 0.0064, 0.1069, 0.8052], ["Sm", 0.814, 0.1565, 0.7199], ["N", 0.5211, 0.2766, 0.7503], ["O", 0.5178, 0.6809, 0.91], ["N", 0.9871, 0.3276, 0.6906], ["N", 0.6494, 0.1612, 0.6865], ["O", 0.4917, 0.9931, 0.6303], ["Sc", 0.9971, 0.1951, 0.6598], ["O", 0.2898, 0.3944, 0.9009], ["Sc", 0.983, 0.337, 0.939], ["Sc", 0.1506, 0.13, 0.7723], ["Sm", 0.9852, 0.5098, 0.794], ["O", 0.3188, 0.9976, 0.6794], ["O", 0.6916, 0.9405, 0.8447]]}, "structure_after_r2scan": {"lattice_angstrom": [[9.228, 5.328, 0.0], [-9.228, 5.328, 0.0], [0.0, 0.0, 46.15]], "sites_fractional": [["Si", 0.9976, 0.499, 0.5865], ["Si", 0.1638, 0.8337, 0.5942], ["Si", 0.9977, 0.0016, 0.593], ["Si", 0.1662, 0.333, 0.5944], ["Si", 0.3317, 0.6644, 0.5939], ["Si", 0.3315, 0.1658, 0.5934], ["Si", 0.498, 0.4972, 0.5951], ["Si", 0.6656, 0.8342, 0.5936], ["Si", 0.4972, 0.9971, 0.5938], ["Si", 0.6651, 0.3318, 0.5962], ["Si", 0.8294, 0.668, 0.595], ["Si", 0.8285, 0.1664, 0.5968], ["C", 0.1656, 0.667, 0.5805], ["C", 0.3309, 0.9975, 0.5801], ["C", 0.1645, 0.1671, 0.5798], ["C", 0.3313, 0.4988, 0.5805], ["C", 0.4967, 0.8313, 0.58], ["C", 0.5002, 0.3329, 0.5804], ["C", 0.6643, 0.6654, 0.5803], ["C", 0.8321, 0.0026, 0.5803], ["C", 0.6644, 0.1659, 0.581], ["C", 0.8311, 0.5008, 0.581], ["C", 0.9975, 0.8329, 0.5807], ["C", 0.9979, 0.3318, 0.5809], ["Si", 0.1673, 0.6674, 0.5386], ["Si", 0.3331, 0.9999, 0.5395], ["Si", 0.1666, 0.167, 0.5393], ["Si", 0.3337, 0.4996, 0.5397], ["Si", 0.4998, 0.8329, 0.5394], ["Si", 0.5001, 0.333, 0.5399], ["Si", 0.6662, 0.6664, 0.5397], ["Si", 0.8326, 0.0005, 0.5397], ["Si", 0.6658, 0.166, 0.5401], ["Si", 0.8319, 0.5, 0.539], ["Si", 0.9992, 0.8335, 0.5396], ["Si", 0.9994, 0.332, 0.539], ["C", 0.1667, 0.5, 0.5257], ["C", 0.3333, 0.8333, 0.5257], ["C", 0.1667, 1.0, 0.5257], ["C", 0.3333, 0.3333, 0.5257], ["C", 0.5, 0.6667, 0.5257], ["C", 0.5, 0.1667, 0.5257], ["C", 0.6667, 0.5, 0.5257], ["C", 0.8333, 0.8333, 0.5257], ["C", 0.6667, 1.0, 0.5257], ["C", 0.8333, 0.3333, 0.5257], ["C", 0.0, 0.6667, 0.5257], ["C", 0.0, 0.1667, 0.5257], ["Si", 0.1667, 0.5, 0.4847], ["Si", 0.3333, 0.8333, 0.4847], ["Si", 0.1667, 1.0, 0.4847], ["Si", 0.3333, 0.3333, 0.4847], ["Si", 0.5, 0.6667, 0.4847], ["Si", 0.5, 0.1667, 0.4847], ["Si", 0.6667, 0.5, 0.4847], ["Si", 0.8333, 0.8333, 0.4847], ["Si", 0.6667, 1.0, 0.4847], ["Si", 0.8333, 0.3333, 0.4847], ["Si", 0.0, 0.6667, 0.4847], ["Si", 0.0, 0.1667, 0.4847], ["C", 0.1667, 0.6667, 0.471], ["C", 0.3333, 0.0, 0.471], ["C", 0.1667, 0.1667, 0.471], ["C", 0.3333, 0.5, 0.471], ["C", 0.5, 0.8333, 0.471], ["C", 0.5, 0.3333, 0.471], ["C", 0.6667, 0.6667, 0.471], ["C", 0.8333, 0.0, 0.471], ["C", 0.6667, 0.1667, 0.471], ["C", 0.8333, 0.5, 0.471], ["C", 0.0, 0.8333, 0.471], ["C", 0.0, 0.3333, 0.471], ["Si", 0.1667, 0.6667, 0.4301], ["Si", 0.3333, 0.0, 0.4301], ["Si", 0.1667, 0.1667, 0.4301], ["Si", 0.3333, 0.5, 0.4301], ["Si", 0.5, 0.8333, 0.4301], ["Si", 0.5, 0.3333, 0.4301], ["Si", 0.6667, 0.6667, 0.4301], ["Si", 0.8333, 0.0, 0.4301], ["Si", 0.6667, 0.1667, 0.4301], ["Si", 0.8333, 0.5, 0.4301], ["Si", 0.0, 0.8333, 0.4301], ["Si", 0.0, 0.3333, 0.4301], ["C", 1.0, 0.5, 0.4166], ["C", 0.1667, 0.8333, 0.4166], ["C", 0.0, 0.0, 0.4166], ["C", 0.1667, 0.3333, 0.4166], ["C", 0.3333, 0.6667, 0.4166], ["C", 0.3333, 0.1667, 0.4166], ["C", 0.5, 0.5, 0.4166], ["C", 0.6667, 0.8333, 0.4166], ["C", 0.5, 1.0, 0.4166], ["C", 0.6667, 0.3333, 0.4166], ["C", 0.8333, 0.6667, 0.4166], ["C", 0.8333, 0.1667, 0.4166], ["Si", 1.0, 0.5, 0.3756], ["Si", 0.1667, 0.8333, 0.3756], ["Si", 0.0, 0.0, 0.3756], ["Si", 0.1667, 0.3333, 0.3756], ["Si", 0.3333, 0.6667, 0.3756], ["Si", 0.3333, 0.1667, 0.3756], ["Si", 0.5, 0.5, 0.3756], ["Si", 0.6667, 0.8333, 0.3756], ["Si", 0.5, 1.0, 0.3756], ["Si", 0.6667, 0.3333, 0.3756], ["Si", 0.8333, 0.6667, 0.3756], ["Si", 0.8333, 0.1667, 0.3756], ["C", 0.1667, 0.6667, 0.3619], ["C", 0.3333, 0.0, 0.3619], ["C", 0.1667, 0.1667, 0.3619], ["C", 0.3333, 0.5, 0.3619], ["C", 0.5, 0.8333, 0.3619], ["C", 0.5, 0.3333, 0.3619], ["C", 0.6667, 0.6667, 0.3619], ["C", 0.8333, 0.0, 0.3619], ["C", 0.6667, 0.1667, 0.3619], ["C", 0.8333, 0.5, 0.3619], ["C", 0.0, 0.8333, 0.3619], ["C", 0.0, 0.3333, 0.3619], ["H", 0.1667, 0.6667, 0.3387], ["H", 0.3333, 0.0, 0.3387], ["H", 0.1667, 0.1667, 0.3387], ["H", 0.3333, 0.5, 0.3387], ["H", 0.5, 0.8333, 0.3387], ["H", 0.5, 0.3333, 0.3387], ["H", 0.6667, 0.6667, 0.3387], ["H", 0.8333, 0.0, 0.3387], ["H", 0.6667, 0.1667, 0.3387], ["H", 0.8333, 0.5, 0.3387], ["H", 0.0, 0.8333, 0.3387], ["H", 0.0, 0.3333, 0.3387], ["Si", 0.0047, 0.5014, 0.9983], ["Si", 0.1689, 0.8373, 0.9991], ["Si", 0.0017, 0.9995, 0.0064], ["Si", 0.1713, 0.3369, 0.9953], ["Si", 0.3346, 0.6716, 0.9999], ["Si", 0.3379, 0.1619, 0.9995], ["Si", 0.5001, 0.5009, 0.9972], ["Si", 0.6678, 0.8296, 0.9987], ["Si", 0.4985, 0.9979, 0.0017], ["Si", 0.6689, 0.3337, 0.0072], ["Si", 0.8323, 0.6659, 0.9993], ["Si", 0.8367, 0.1691, 0.9978], ["C", 0.1675, 0.6692, 0.0136], ["C", 0.3347, 0.9998, 0.0148], ["C", 0.171, 0.1681, 0.0117], ["C", 0.3347, 0.501, 0.0124], ["C", 0.5046, 0.8344, 0.014], ["C", 0.5004, 0.3339, 0.013], ["C", 0.6667, 0.6646, 0.0129], ["C", 0.8338, 1.0, 0.0129], ["C", 0.6687, 0.1664, 0.0138], ["C", 0.836, 0.5015, 0.0134], ["C", 0.9985, 0.8312, 0.014], ["C", 0.0036, 0.3332, 0.0123], ["Si", 0.1673, 0.6669, 0.054], ["Si", 0.3332, 0.9992, 0.0548], ["Si", 0.1675, 0.1675, 0.0543], ["Si", 0.333, 0.5004, 0.0534], ["Si", 0.5002, 0.8325, 0.0544], ["Si", 0.4997, 0.3336, 0.0548], ["Si", 0.6657, 0.6661, 0.0539], ["Si", 0.8331, 0.9999, 0.0546], ["Si", 0.6674, 0.1666, 0.0552], ["Si", 0.8342, 0.5006, 0.0549], ["Si", 0.9993, 0.8324, 0.0551], ["Si", 0.0018, 0.3339, 0.0533], ["C", 0.1667, 0.5, 0.0681], ["C", 0.3333, 0.8333, 0.0681], ["C", 0.1667, 1.0, 0.0681], ["C", 0.3333, 0.3333, 0.0681], ["C", 0.5, 0.6667, 0.0681], ["C", 0.5, 0.1667, 0.0681], ["C", 0.6667, 0.5, 0.0681], ["C", 0.8333, 0.8333, 0.0681], ["C", 0.6667, 1.0, 0.0681], ["C", 0.8333, 0.3333, 0.0681], ["C", 0.0, 0.6667, 0.0681], ["C", 0.0, 0.1667, 0.0681], ["Si", 0.1667, 0.5, 0.1091], ["Si", 0.3333, 0.8333, 0.1091], ["Si", 0.1667, 1.0, 0.1091], ["Si", 0.3333, 0.3333, 0.1091], ["Si", 0.5, 0.6667, 0.1091], ["Si", 0.5, 0.1667, 0.1091], ["Si", 0.6667, 0.5, 0.1091], ["Si", 0.8333, 0.8333, 0.1091], ["Si", 0.6667, 1.0, 0.1091], ["Si", 0.8333, 0.3333, 0.1091], ["Si", 0.0, 0.6667, 0.1091], ["Si", 0.0, 0.1667, 0.1091], ["C", 0.1667, 0.6667, 0.1228], ["C", 0.3333, 0.0, 0.1228], ["C", 0.1667, 0.1667, 0.1228], ["C", 0.3333, 0.5, 0.1228], ["C", 0.5, 0.8333, 0.1228], ["C", 0.5, 0.3333, 0.1228], ["C", 0.6667, 0.6667, 0.1228], ["C", 0.8333, 0.0, 0.1228], ["C", 0.6667, 0.1667, 0.1228], ["C", 0.8333, 0.5, 0.1228], ["C", 0.0, 0.8333, 0.1228], ["C", 0.0, 0.3333, 0.1228], ["Si", 0.1667, 0.6667, 0.1637], ["Si", 0.3333, 0.0, 0.1637], ["Si", 0.1667, 0.1667, 0.1637], ["Si", 0.3333, 0.5, 0.1637], ["Si", 0.5, 0.8333, 0.1637], ["Si", 0.5, 0.3333, 0.1637], ["Si", 0.6667, 0.6667, 0.1637], ["Si", 0.8333, 0.0, 0.1637], ["Si", 0.6667, 0.1667, 0.1637], ["Si", 0.8333, 0.5, 0.1637], ["Si", 0.0, 0.8333, 0.1637], ["Si", 0.0, 0.3333, 0.1637], ["C", 1.0, 0.5, 0.1772], ["C", 0.1667, 0.8333, 0.1772], ["C", 0.0, 0.0, 0.1772], ["C", 0.1667, 0.3333, 0.1772], ["C", 0.3333, 0.6667, 0.1772], ["C", 0.3333, 0.1667, 0.1772], ["C", 0.5, 0.5, 0.1772], ["C", 0.6667, 0.8333, 0.1772], ["C", 0.5, 1.0, 0.1772], ["C", 0.6667, 0.3333, 0.1772], ["C", 0.8333, 0.6667, 0.1772], ["C", 0.8333, 0.1667, 0.1772], ["Si", 1.0, 0.5, 0.2182], ["Si", 0.1667, 0.8333, 0.2182], ["Si", 0.0, 0.0, 0.2182], ["Si", 0.1667, 0.3333, 0.2182], ["Si", 0.3333, 0.6667, 0.2182], ["Si", 0.3333, 0.1667, 0.2182], ["Si", 0.5, 0.5, 0.2182], ["Si", 0.6667, 0.8333, 0.2182], ["Si", 0.5, 1.0, 0.2182], ["Si", 0.6667, 0.3333, 0.2182], ["Si", 0.8333, 0.6667, 0.2182], ["Si", 0.8333, 0.1667, 0.2182], ["C", 0.1667, 0.6667, 0.2319], ["C", 0.3333, 0.0, 0.2319], ["C", 0.1667, 0.1667, 0.2319], ["C", 0.3333, 0.5, 0.2319], ["C", 0.5, 0.8333, 0.2319], ["C", 0.5, 0.3333, 0.2319], ["C", 0.6667, 0.6667, 0.2319], ["C", 0.8333, 0.0, 0.2319], ["C", 0.6667, 0.1667, 0.2319], ["C", 0.8333, 0.5, 0.2319], ["C", 0.0, 0.8333, 0.2319], ["C", 0.0, 0.3333, 0.2319], ["H", 0.1667, 0.6667, 0.2551], ["H", 0.3333, 0.0, 0.2551], ["H", 0.1667, 0.1667, 0.2551], ["H", 0.3333, 0.5, 0.2551], ["H", 0.5, 0.8333, 0.2551], ["H", 0.5, 0.3333, 0.2551], ["H", 0.6667, 0.6667, 0.2551], ["H", 0.8333, 0.0, 0.2551], ["H", 0.6667, 0.1667, 0.2551], ["H", 0.8333, 0.5, 0.2551], ["H", 0.0, 0.8333, 0.2551], ["H", 0.0, 0.3333, 0.2551], ["Sc", 0.4897, 0.4943, 0.7549], ["O", 0.8204, 0.6666, 0.6305], ["O", 0.3011, 0.3529, 0.7746], ["O", 0.9968, 0.9996, 0.629], ["O", 0.4734, 0.9095, 0.801], ["Sc", 0.4328, 0.1491, 0.714], ["Sc", 0.6319, 0.0647, 0.8289], ["O", 0.8363, 0.6641, 0.9639], ["O", 0.9153, 0.6984, 0.9048], ["O", 0.2953, 0.0354, 0.7881], ["N", 0.5422, 0.0154, 0.9091], ["O", 0.8141, 0.8442, 0.8041], ["Sc", 0.8452, 0.715, 0.7772], ["O", 0.4199, 0.9701, 0.8539], ["O", 0.1524, 0.156, 0.6784], ["Sm", 0.819, 0.4831, 0.8785], ["Sc", 0.0283, 0.0234, 0.7134], ["O", 0.0367, 0.7369, 0.7878], ["O", 0.416, 0.6235, 0.851], ["O", 0.3839, 0.3431, 0.8421], ["O", 0.6073, 0.461, 0.9059], ["O", 0.4912, 0.8057, 0.6811], ["Sm", 0.4257, 0.8061, 0.8846], ["Sm", 0.2708, 0.7745, 0.668], ["N", 0.8171, 0.9876, 0.6876], ["Sc", 0.8336, 0.8452, 0.6545], ["O", 0.4313, 0.6189, 0.7323], ["Sm", 0.1319, 0.4744, 0.728], ["O", 0.3418, 0.6872, 0.9649], ["N", 0.6648, 0.8384, 0.6303], ["O", 0.9596, 0.8288, 0.7402], ["Sc", 0.3512, 0.289, 0.9332], ["Sc", 0.8436, 0.033, 0.779], ["Sc", 0.4989, 0.1601, 0.6532], ["O", 0.1606, 0.8271, 0.6296], ["Sc", 0.3196, 0.4582, 0.8123], ["O", 0.4316, 0.9723, 0.7399], ["Sc", 0.5028, 0.6734, 0.6502], ["N", 0.3276, 0.1312, 0.9032], ["N", 0.7949, 0.4882, 0.6945], ["Sc", 0.6754, 0.6323, 0.9341], ["N", 0.3246, 0.1591, 0.63], ["Sc", 0.6196, 0.7942, 0.7113], ["N", 0.164, 0.8571, 0.9634], ["N", 0.9916, 0.1293, 0.7468], ["Sc", 0.5071, 0.1417, 0.8814], ["O", 0.6735, 0.828, 0.9632], ["O", 0.2254, 0.0728, 0.7319], ["Sc", 0.603, 0.4032, 0.8225], ["Sc", 0.6644, 0.0064, 0.6581], ["Sc", 0.0902, 0.7987, 0.8793], ["N", 0.6758, 0.3422, 0.633], ["Sc", 0.6227, 0.7328, 0.8271], ["O", 0.6675, 0.9046, 0.749], ["Sc", 0.1612, 0.9925, 0.6546], ["O", 0.9217, 0.4078, 0.7516], ["O", 0.7615, 0.5003, 0.7918], ["N", 0.9993, 0.5041, 0.962], ["O", 0.125, 0.427, 0.8208], ["N", 0.8234, 0.1596, 0.9615], ["Sc", 0.5031, 0.0943, 0.7735], ["O", 0.3555, 0.1622, 0.9644], ["Sc", 0.651, 0.9909, 0.9428], ["Sc", 0.3533, 0.5483, 0.9405], ["Sc", 0.658, 0.4911, 0.6588], ["O", 0.7046, 0.601, 0.7421], ["Sc", 0.4524, 0.7623, 0.7683], ["O", 0.4975, 0.9988, 0.9666], ["Sm", 0.1816, 0.8359, 0.7451], ["O", 0.0504, 0.1825, 0.8656], ["O", 0.1624, 0.328, 0.6299], ["N", 0.4985, 0.4958, 0.96], ["Sc", 0.3238, 0.315, 0.6542], ["O", 0.4742, 0.3104, 0.6808], ["N", 0.1831, 0.3415, 0.958], ["O", 0.672, 0.6774, 0.6815], ["O", 0.1601, 0.6781, 0.71], ["O", 0.9944, 0.8516, 0.6812], ["N", 0.654, 0.2762, 0.8471], ["Sm", 0.2412, 0.8504, 0.8173], ["O", 0.2323, 0.6651, 0.7737], ["Sc", 0.7421, 0.4264, 0.7408], ["N", 0.8331, 0.1768, 0.6336], ["Sc", 0.8214, 0.3404, 0.6678], ["O", 0.3269, 0.6632, 0.6297], ["Sc", 0.4897, 0.5136, 0.8776], ["O", 0.947, 0.3897, 0.9009], ["N", 0.5086, 0.6209, 0.7914], ["Sc", 0.028, 0.6831, 0.9408], ["Sm", 0.1189, 0.4273, 0.8684], ["O", 0.6636, 0.5813, 0.8476], ["N", 0.4906, 0.4932, 0.6323], ["O", 0.1096, 0.9624, 0.8518], ["O", 0.7297, 0.1398, 0.7905], ["Sc", 0.3389, 0.9813, 0.9366], ["Sc", 0.8482, 0.6861, 0.7063], ["O", 0.2257, 0.7859, 0.9093], ["Sc", 0.9442, 0.0046, 0.8391], ["N", 0.05, 0.6302, 0.8531], ["Sc", 0.23, 0.1725, 0.8679], ["O", 0.0328, 0.108, 0.8044], ["Sm", 0.8034, 0.154, 0.7222], ["N", 0.5391, 0.2767, 0.7502], ["O", 0.5288, 0.677, 0.9102], ["N", 0.9868, 0.3267, 0.6908], ["N", 0.6438, 0.1561, 0.6856], ["O", 0.4949, 0.9927, 0.6297], ["Sc", 0.9982, 0.1956, 0.66], ["O", 0.2947, 0.4038, 0.9006], ["Sc", 0.9849, 0.3336, 0.9409], ["Sc", 0.176, 0.1419, 0.7711], ["Sm", 0.9866, 0.5043, 0.7979], ["O", 0.3227, 0.9966, 0.6794], ["O", 0.713, 0.9447, 0.845]]}, "definitions": "The barrier for holes is the channel's valence edge less the insulator's, and that for electrons is the insulator's conduction edge less the channel's. By our own rule, the glass's valence edge passes over one filled level for every 20 anions, which in oxides usually puts it 0.2 to 0.7 eV under the highest, and with nitrogen can put it further. Its conduction edge passes over up to as many empty levels that are spread over fewer than ten atoms.", "run_times": ["r²SCAN and HSE06 on the channel's crystal in our DFT code (8 atoms): 8 s on 16 vCPUs (Intel Xeon).", "melt, quench and vibrations of the glass with PET-MAD, 6 runs (106 atoms): 2,243 to 2,583 s each on 4 vCPUs (AMD EPYC).", "r²SCAN relaxation of the glass in our DFT code, 6 runs (106 atoms): 162 to 880 s each on 16 vCPUs (AMD EPYC, Intel Xeon).", "levels of the glass in our DFT code, once with HSE06 and twice with dielectric-dependent PBE0, 6 runs (106 atoms): 302 to 674 s each on 16 vCPUs (AMD EPYC, Intel Xeon).", "melt and quench of the insulator on the channel with PET-MAD, 10 runs (282 atoms): 1,189 to 2,084 s each on 16 vCPUs (AMD EPYC).", "r²SCAN relaxation of the stack in our DFT code, 10 runs (378 atoms): 289 to 754 s each on 16 vCPUs (AMD EPYC, Intel Xeon)."]}